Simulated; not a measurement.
{"formula": "FeNi3Zn", "space_group": "C2/m", "property": "plasma frequency and Fermi velocity", "method": {"name": "r²SCAN", "program": "The DFT code and BoltzTraP2 26.3.1", "known_error": "In our tests on 28 metals, its plasma frequencies missed the measured ones by 13% in the median and were mostly too high, most of all in the magnets Fe and FeSn, at 1.7 and 2.6 times the measured."}, "notes": ["The sums over the Fermi surface are at 300 K, without spin–orbit coupling. The plasma frequency is Drude's, unscreened. All electrons are taken to have one mean free path λ, which isn't calculated. Correlations that make electrons heavier are left out.", "These are the figures of the magnetic order that is given, and can change much with that order.", "The remaining notes are on the crystal's structure and ground state.", "r²SCAN puts the magnetic metals Cr, Fe and Co too low in energy beside many of their compounds, so one that has been made can seem unstable, most of all where that element is among its competing phases.", "r²SCAN can give a metal moments that are too large, or that the real one lacks, and can choose the wrong order."], "caution": "Some of these results are doubtful; see the notes after them.", "structure": {"cell": {"a": 12.582, "b": 3.612, "c": 4.994, "beta": 98.17}, "sites": [["Fe", "4i", 0.099, 0, 0.038], ["Ni", "4i", 0.0975, 0, 0.5442], ["Ni", "4i", 0.3016, 0, 0.1493], ["Ni", "4i", 0.4996, 0, 0.254], ["Zn", "4i", 0.2999, 0, 0.6514]], "relaxed_in": "r²SCAN", "starting_structure": "a calculated one from the Alexandria database"}, "values": {"plasma_frequency_eV": 5.33, "rms_fermi_velocity_1e5_m_per_s": 4.59, "resistivity_times_mean_free_path_1e-16_ohm_m2": 10.6, "lowest_plasma_frequency_eV": 5.04, "highest_plasma_frequency_eV": 5.57, "resistivity_times_mean_free_path_along_best_axis_1e-16_ohm_m2": 9.07, "resistivity_times_mean_free_path_along_worst_axis_1e-16_ohm_m2": 12.4, "spin_polarisation_of_current_percent": 75}, "ground_state": {"method": "r²SCAN", "program": "dft", "energy_above_hull_meV_per_atom": 65, "magnetic_order": "ferromagnetic"}, "notes_on_the_results": {"notes": ["The plasma frequency is 5.57 eV along b, 5.38 normal to the bc plane and 5.04 along c, with a root mean square of 5.33.", "The resistivity times λ is 9.07 × 10⁻¹⁶ Ω m² along b, 10.7 at 11° from [101] and 12.4 at 25° from c, with a harmonic mean of 10.6.", "The mean plasma frequency is 4.98 eV for the majority spin and 1.90 eV for the minority spin, which add in squares. In these sums the two spins have 0.16 and 0.42 states per eV and atom, with root-mean-square velocities of 8.19 and 1.91 × 10⁵ m/s. With one relaxation time, the current's spin polarisation is 75%, in favour of the majority spin.", "A check of the slopes at some points suggests that the interpolation makes the plasma frequency about 4% too low."]}, "run_times": {"this_property": ["r²SCAN single point with band energies, 47 runs (10 atoms, 768 k-points, spin-polarised): from 24 s (bands at 320 k-points) to 2.5 min (bands at 439 k-points) on 16 vCPUs, summing to 47 min.", "BoltzTraP2, band interpolation and Boltzmann transport, 3 runs (10 atoms, 14 bands): from 27 s (205 irreducible k-points) to 33 s (514 irreducible k-points) on 4 vCPUs, summing to 90 s.", "BoltzTraP2, band interpolation and Boltzmann transport, 2 runs (10 atoms, 14 bands): 69 s (3,946 irreducible k-points) and 7.3 min (11,845 irreducible k-points) on 32 vCPUs (Intel Xeon).", "Together these used 17 vCPU-hours."]}}